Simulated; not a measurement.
{"formula": "BaSrTi2OSe2F2", "space_group": "I4mm", "property": "electric field gradients and quadrupole couplings", "method": {"name": "r²SCAN", "program": "dft", "known_error": "In our tests on 74 crystals, none a known magnet or with a U, 83 quadrupole couplings lay typically 10% from the measured ones, but small ones can be far off, and in four salts with nearly degenerate d orbitals Fe's Mössbauer splittings were mostly 1.6 to 3 times too large."}, "notes": ["The gradients are for atoms at rest. Vzz is the tensor's principal value of largest size. A coupling is the size of eQVzz/h, for the isotope's tabulated quadrupole moment Q (Stone, IAEA, INDC(NDS)-0833, 2021). A site's number counts its element's sites in the structure's order.", "The gradients are those of the magnetic state, whose order, uneven filling of the orbitals or slight distortion can give a site a gradient or an asymmetry that the structure's symmetry forbids. Where it makes a site's atoms differ, the largest is given. An NQR line leaves out the hyperfine field of that order, which would split it.", "The remaining notes are on the crystal's structure and ground state.", "Without a U, r²SCAN can turn an insulating oxide or halide with moments into a metal.", "r²SCAN can give a metal moments that are too large, or that the real one lacks, and can choose the wrong order."], "structure": {"cell": {"a": 4.162, "c": 19.319}, "sites": [["Ba", "2a", 0, 0, 0], ["Sr", "2a", 0, 0, 0.3462], ["Ti", "4b", 0, 0.5, 0.1766], ["O", "2a", 0, 0, 0.1775], ["Se", "2a", 0, 0, 0.5847], ["Se", "2a", 0, 0, 0.769], ["F", "4b", 0, 0.5, 0.4171]], "relaxed_in": "r²SCAN", "starting_structure": "a calculated one from the Open Quantum Materials Database"}, "values": {"sites": {"Ba": {"Vzz_1e21_V_per_m2": -2.43, "asymmetry": 0.0, "isotope": "137Ba", "quadrupole_coupling_size_MHz": 13.8, "highest_NQR_line_MHz": 6.92}, "Sr": {"Vzz_1e21_V_per_m2": 2.24, "asymmetry": 0.0, "isotope": "87Sr", "quadrupole_coupling_size_MHz": 16.5, "highest_NQR_line_MHz": 2.75}, "Ti": {"Vzz_1e21_V_per_m2": 7.4, "asymmetry": 0.04, "Vzz_axis": "along c", "isotope": "49Ti", "quadrupole_coupling_size_MHz": 44.2, "highest_NQR_line_MHz": 9.46}, "O": {"Vzz_1e21_V_per_m2": 2.29, "asymmetry": 0.0, "isotope": "17O", "quadrupole_coupling_size_MHz": 1.42, "highest_NQR_line_MHz": 0.425}, "Se1": {"Vzz_1e21_V_per_m2": -1.51, "asymmetry": 0.0}, "Se2": {"Vzz_1e21_V_per_m2": -4.64, "asymmetry": 0.0}, "F": {"Vzz_1e21_V_per_m2": -1.29, "asymmetry": 0.2}}}, "ground_state": {"method": "r²SCAN", "program": "dft", "energy_above_hull_meV_per_atom": 70, "magnetic_order": "antiferromagnetic"}, "notes_on_the_results": {"notes": ["At Ba, Sr, O, Se1, Se2 and F, a coarser mesh of k-points may change the gradient by up to a quarter, or by 0.04 × 10²¹ V/m² where it is small."]}, "run_times": {"this_property": ["r²SCAN single point with electric field gradients, 2 runs (9 atoms, spin-polarised): 51 s (1,125 k-points) and 2.4 min (2,352 k-points) on 16 vCPUs."]}}